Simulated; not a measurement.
{"formula": "SrCa3GeSi3", "space_group": "Pmm2", "property": "plasma frequency and Fermi velocity", "method": {"name": "r²SCAN", "program": "The DFT code and BoltzTraP2 26.3.1", "known_error": "In our tests on 28 metals, its plasma frequencies missed the measured ones by 13% in the median and were mostly too high, most of all in the magnets Fe and FeSn, at 1.7 and 2.6 times the measured."}, "notes": ["BoltzTraP2 interpolated the bands from 456 irreducible k-points. The sums over the Fermi surface are at 300 K, without spin–orbit coupling. The plasma frequency is Drude's, unscreened. All electrons are taken to have one mean free path λ, which isn't calculated. Correlations that make electrons heavier are left out."], "values": {"plasma_frequency_eV": 2.48, "rms_fermi_velocity_1e5_m_per_s": 4.13, "resistivity_times_mean_free_path_1e-16_ohm_m2": 35.7, "lowest_plasma_frequency_eV": 1.69, "highest_plasma_frequency_eV": 3.05, "resistivity_times_mean_free_path_along_best_axis_1e-16_ohm_m2": 24.3, "resistivity_times_mean_free_path_along_worst_axis_1e-16_ohm_m2": 67.3}, "structure": {"cell": {"a": 3.964, "b": 4.612, "c": 10.931}, "sites": [["Sr", "1a", 0, 0, 0], ["Ca", "1b", 0, 0.5, 0.4981], ["Ca", "1c", 0.5, 0, 0.7168], ["Ca", "1d", 0.5, 0.5, 0.2303], ["Ge", "1d", 0.5, 0.5, 0.9206], ["Si", "1a", 0, 0, 0.2964], ["Si", "1b", 0, 0.5, 0.7803], ["Si", "1c", 0.5, 0, 0.4304]], "relaxed_in": "r²SCAN", "starting_structure": "a calculated one, made by putting other elements into a structure from the Materials Project or the Crystallography Open Database and relaxing it with the learned potential PET-OMat"}, "ground_state": {"method": "r²SCAN", "program": "dft", "energy_above_hull_meV_per_atom": 19, "magnetic_order": "none"}, "notes_on_the_results": {"notes": ["The plasma frequency is 3.05 eV along a, 2.51 along b and 1.69 along c, with a root mean square of 2.48. On their own k-mesh, these sums have 0.34 states per eV and atom at the Fermi level.", "The resistivity times λ is 24.3 × 10⁻¹⁶ Ω m² along a, 35.7 along b and 67.3 along c, with a harmonic mean of 35.7."]}, "run_times": {"this_property": ["r²SCAN single point with band energies (8 atoms, 240 k-points, bands at 72 k-points): 23 s on 4 vCPUs (AMD EPYC).", "r²SCAN single point with band energies, 4 runs (8 atoms, 240 k-points): from 9 s to 15 s (both of those: bands at 320 k-points) on 16 vCPUs (AMD EPYC), summing to 49 s.", "BoltzTraP2, band interpolation and Boltzmann transport, 3 runs (8 atoms): from 2 s (4 bands, 72 irreducible k-points) to 4 s (5 bands, 456 irreducible k-points) on 4 vCPUs (AMD EPYC), summing to 8 s.", "Together these used 15 vCPU-minutes."]}}